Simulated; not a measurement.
{"formula": "Ag2InGaTe4", "space_group": "I-4", "property": "point defect", "of": {"defect": "interstitial H"}, "method": {"name": "r²SCAN+rVV10 supercell at one k-point, searched from several starting structures in PBEsol, corrected for its size, and set against HSE06's band edges", "program": "VASP 6.6.1, with our DFT code for the band edges and the permittivity, and pydefect 0.10.1 for the correction", "known_error": "Hydrogen's levels were 0.07 eV from measured ones on average in eight semiconductors; formation energies were 0.5 eV off for Schottky and Frenkel pairs, nearly all in halides, and a like calculation of neutral oxygen vacancies was 0.8 eV off."}, "notes": ["Charges from +1 to −1 were calculated, in a supercell of 48 atoms whose images lie 11.9 Å apart. There, at one mean-value k-point, away from Γ, VASP relaxed eleven defect structures with PBEsol, and then, with r²SCAN+rVV10, the best at each charge that the defect held. A relaxation stops, often at its first step in the second functional, once it is predicted to gain under 4 meV more in the first or 8 meV in the second, and that gain is counted. One that runs out of steps may have up to 50 meV left. The size correction (after Kumagai and Oba) uses a static permittivity of 11.9 to 12.5 by axis.", "H₂ is taken as no richer than at 1000 K and 1 bar, and all else is at 0 K.", "Only its likeliest places were calculated, so a lower one may have been missed. Only the nearest neighbours are listed, so longer bonds may be left out.", "The remaining notes are on the crystal's structure and ground state.", "r²SCAN+rVV10 puts Cu's and Ag's filled d levels too high, so such a compound's gap is typically 0.6 to 1.1 eV too narrow, and can close.", "With spin–orbit coupling a gap in r²SCAN+rVV10 is usually too narrow, so it needn't be nearer the real one than the gap without."], "structure": {"cell": {"a": 6.398, "c": 12.418}, "sites": [["Ag", "2a", 0, 0, 0], ["Ag", "2c", 0, 0.5, 0.25], ["In", "2b", 0, 0, 0.5], ["Ga", "2d", 0, 0.5, 0.75], ["Te", "8g", 0.2373, 0.2573, 0.8697]], "relaxed_in": "r²SCAN+rVV10", "starting_structure": "a calculated one from the Materials Project"}, "values": {"host_band_gap_eV": 1.13, "stable_charges": [1, -1], "transition_levels": [{"charges": "+1/-1", "above_valence_band_eV": 0.65, "below_conduction_band_eV": 0.49}], "formation_energy_with_fermi_level_at_valence_band_top_eV": {"+1": 1.2, "-1": 2.49}, "formation_energy_with_fermi_level_in_mid_gap_eV": 1.76, "growth_for_these_energies": {"favours_the_defect": "most", "chemical_potentials_from_elements_at_0_K_eV": {"H": -0.71}, "in_equilibrium_with": ["H₂ gas at 1000 K and 1 bar"]}}, "ground_state": {"method": "r²SCAN+rVV10", "program": "our DFT code", "energy_above_hull_meV_per_atom": 2, "magnetic_order": "none"}, "notes_on_the_results": {"notes": ["Aligned by the mean electrostatic potential, HSE06's valence-band top lies 0.27 eV below r²SCAN+rVV10's, and its conduction-band bottom 0.20 eV above r²SCAN+rVV10's, whose gap is 0.67 eV with the supercell's settings. These values leave out spin–orbit coupling, which narrows the ground state's gap by 0.19 eV. Unless it is said below, a deep level stays put while those edges move, so its depth changes by that edge's shift.", "The level (+1/−1) takes more than one electron at once (negative U), and there the charge 0 lies 0.48 eV higher by a hydrogen-like estimate.", "At a charge of +1, it has 1 Te at 1.74 Å and 1 Ag at 1.96 Å. At a charge of −1, it has 1 Ga at 1.58 Å, and one Ga atom has moved 1.3 Å towards it."]}, "run_times": {"this_property": ["Our DFT code, r²SCAN single point, 2 runs (8 atoms): 10 s (36 k-points) and 18 s (144 k-points) on 4 vCPUs (AMD EPYC).", "Our DFT code, r²SCAN single point with band energies, 3 runs (8 atoms): from 9 s (75 k-points, bands at 4 k-points) to 27 s (5×5×5 k-mesh, bands at 80 k-points) on 4 vCPUs (AMD EPYC), summing to 49 s.", "Our DFT code, HSE06 single point, 2 runs (8 atoms, 75 k-points): 35 to 38 s each on 16 vCPUs (AMD EPYC).", "Our DFT code, r²SCAN DFPT Γ-point phonons, permittivity and Born charges with their ground state (8 atoms, 144 k-points, further k-points of its own for the field's response): 1.9 min on 16 vCPUs (AMD EPYC).", "pydefect, finite-size charge corrections, 16 runs: 2 to 3 s each on 4 vCPUs (AMD EPYC), summing to 43 s.", "Its runs, timed or not, include those on the perfect crystal, and any on an element, but not those behind its hull of competing phases."]}}